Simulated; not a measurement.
{"title": "A matched pair for the selective deposition of Mo: MoCl₅, with hexyne as the inhibitor, on TiN(100) and on SiO₂", "precursor": "MoCl₅ [molybdenum pentachloride]", "inhibitor": "hexyne [3-hexyne]", "co-reactant": "H₂ [hydrogen]", "series": ["Selective deposition: MoCl₅ [molybdenum pentachloride], after hexyne [3-hexyne], on two surfaces. The first is each member in turn, and the second is amorphous SiO₂ with 4.1 OH per nm²", "Selective deposition: each precursor, after hexyne [3-hexyne], on two surfaces. The first is bare TiN(100), and the second is amorphous SiO₂ with 4.1 OH per nm²", "Selective deposition: MoCl₅ [molybdenum pentachloride], after each inhibitor, on two surfaces. The first is bare TiN(100), and the second is amorphous SiO₂ with 4.1 OH per nm²"], "method": "Plane-wave PAW DFT, on periodic slabs. Learned potentials quenched any glass and proposed the poses and paths, and r²SCAN+rVV10 refined the lowest, so it gives the structures, bond lengths and charges. The other functionals' energies are single points on those structures, with hybrids only where the slab has a gap. A lower pose or path may exist, and only a few sorts of first reaction were searched. On a layer those were up to three sorts at what is left of the surface, and one attack on the inhibitor.", "known_errors": "Such calculations failed our test of whether they predict a measured selectivity. A kinetic rule, which we fixed beforehand, turned their energies into a call of growth on one surface, on the other, or with no selectivity. It was right for 22 of 50 published cases (44%), where always saying “no selectivity” is right for 25. Of the 25 selective cases it got 6 and had 3 backwards, and it called 9 of the other 25 selective. Where all the functionals agreed it was right for 19 of 38. On 24 further cases it got 11, as does that same guess. This tests the slabs, the energies and that rule together, and says nothing of any one energy's accuracy. The simpler comparisons of rates that are given here weren't tested themselves, and neither they nor the methods' agreement should be read as a forecast of whether or where a film grows. Each surface is one small, ideal patch, which is taken to stay as it is. A rate is that of the most reactive site that was found, however scarce, so a face with few such sites can seem as reactive as one with many. Steps, grain boundaries, dirt, later reactions, the precursor's decomposition in the gas and the growth of nuclei are left out, so a ratio of first steps' rates isn't a film's selectivity. This method's transition states missed our check against measurements: r²SCAN+rVV10 put 18 of 19, mostly of small molecules on silicon and metals, lower against the gas than experiments do, and was off by 0.38 eV on average (76% of their mean size, or 3.7 decades in a rate at 250 °C), and rev-vdW-DF2 by 0.30 eV (59%). A second check judged r²SCAN+rVV10's mean errors by pass marks that we fixed beforehand. Its measurements are mostly of small molecules, and its desorptions mostly of weakly bound ones, near 200 K. The 55 free-energy barriers to desorption from metals were 22% off, mostly too high, which passes, but is no better than guessing one value for all (rev-vdW-DF2 was 30% off, mostly too low, and misses). Without Au and Ag r²SCAN+rVV10's error is 32%, which would miss. The 31 on bare oxides and graphite were 18% off, which passes (rev-vdW-DF2 was 29% off, and misses). The 20 prefactors of desorption were 1.5 decades off, mostly too high, which only just passes, but is no better than guessing one value for all. The 16 free-energy barriers to a first reaction on metals were 26% off, mostly too low, which misses (rev-vdW-DF2 was 26% off, mostly too low, and misses). The 14 free-energy barriers to a layer's decomposition on metals were 51% off, mostly too high, which misses, and is no better than guessing one value for all (rev-vdW-DF2 was 50% off, and misses). The worst was four times too high, in a perfect layer that left its fragments no free site, and 3 more layers gave no value. The 10 chances that a precursor reacts at a collision were 4.2 decades off, too high in 8, which misses, and is no better than guessing one value for all (rev-vdW-DF2 was 4.0 decades off, too high in 8, and misses). About half of those references are our estimates from the dose that saturates a face, whereas the calculation is for its best site. The 12 chances that H₂ or CH₄ reacts at a collision with a metal were 1.6 decades off, too high in 12, which passes (rev-vdW-DF2 was 1.0 decades off, too high in 10, and passes). The 43 full layers' densities were 27% off, which misses. On metals the outcome was right for 42 of 43 molecules that react on heating, and 18 of 27 that leave whole, which misses. Another 5 of its slowest cases hadn't ended. No rate was checked for a precursor of Mo, Ru or Hf, on a native oxide, or for any precursor on a layer. The SiO₂ slab isn't in its lowest form. The values here count from the slab as it was prepared, unless they say otherwise.", "definitions": "Energies are electronic ones, in eV, with no zero-point term. A binding energy, a top and a reaction energy count from the surface and the molecule apart, and are negative where they lie lower. A reaction's top is its highest saddle, or what stands in for one, and its products may lie higher still. Its barrier is that top above the whole molecule's bound state, as it's given. No barrier was searched between that state and the gas or a path's start, so the desorption barrier is taken as the binding's size. A reaction's values are those of the site where its path was followed, and its product may lie lower at another. A table of the fastest reaction's rates takes each method's own fastest at each temperature. But on a layer each reaction's way in from the gas was followed too, and gives the top where it's the harder step. A layer's loss counts from the intact layer, with any co-reactant apart. It's that of one of the better-held molecules, so a weaker one may go sooner, and the last ones later. A method that has no value for it is given r²SCAN+rVV10's in the fates. Those and the uptakes are a freshly dosed layer's, before any co-reactant. A star marks what is bound to the surface, and ·H a molecule or ligand that has taken up a hydrogen.", "rates": {"about": "Rates are by transition-state theory, from each named method's energies on r²SCAN+rVV10's structures, with a value for each temperature. The spread is the range of the methods' logarithms. rev-vdW-DF2 and optB88-vdW are close kin, so their agreement shows little. Gases are ideal, with their translation, rigid rotation, symmetry number and spin. Calculated vibrations are r²SCAN+rVV10's harmonic ones, of the whole molecule and of the surface's light atoms that it engages. A small imaginary one counts as real, and any under 50 cm⁻¹ is raised to that. Estimated vibrations come from a rule of ours, which turns a gas's rigid motions into soft vibrations and is fitted to calculated ones, so their prefactors are only typical ones. On 919 calculated states, most of them outside that fit, it misses the free energy's thermal part by 12% on average (about 13-fold in a rate at 280 °C), and by far more with bulky ligands, so it's shifted to match a like calculated state where there is one. Every site is taken to cover 0.2 nm², to match the calculated one, to ignore its neighbours and to trap each molecule that strikes it while it's empty. Desorption follows from that by detailed balance. “At once” marks a constant over kT/h, about 10¹³ s⁻¹, where this theory fails and no spread is given. A reaction's rate is how fast an unreacted site is converted for good, if that were its only reaction. A product can fall back until its by-product leaves, or until a further step uses it up, which is assumed to take a second. Only the time that a site spends unreacted is counted, so a rate can exceed that step's. A layer's group that leaves as a molecule counts as lost only once it's in the gas. An H atom that splits off an arriving molecule on a metal is assumed not to return. The rate includes the wait for a molecule, so it can't exceed the collisions, and methods that all reach that limit may still differ on the barrier. Tunnelling, other conformers and a weakly bound molecule's free gliding are left out, so the spread isn't the whole error. These are single steps on an ideal face, and not rates of growth.", "celsius": [250, 400, 550], "pressures_Pa": {"precursor": 10, "inhibitor": 100, "co-reactant": 100}}, "surfaces": {"TiN(100)": {"is": "bare TiN(100)", "work_function_eV": {"r²SCAN+rVV10": 2.79}}, "SiO₂": {"is": "amorphous SiO₂ with 4.1 OH per nm²", "note": "This is one patch of 1.5 nm² of one glass, whose sites differ from each other and from other patches'. It has strained small rings, and hollows about 5 Å deep.", "slab's_band_edges_from_the_vacuum_eV": {"r²SCAN+rVV10": {"highest_filled": -8.15, "lowest_empty": -1.93}, "HSE06-D3(BJ)": {"highest_filled": -9.09, "lowest_empty": -1.75}}}}, "precursor_on_the_clean_surfaces": {"TiN(100)": {"cell": "1.16 nm², 104 atoms before the gas, 3×3 k-points and 510 eV", "whole_molecule": {"shortest_distances_Å": {"its Cl to the face's Ti": 2.42, "its Mo to the face's N": 2.23}, "its_most_stretched_bond": "Mo–Cl, by 10%", "bader_charge_of_the_bound_molecule_e": -1.43, "binding_energy_eV": {"r²SCAN+rVV10": -6.57, "rev-vdW-DF2": -5.69, "optB88-vdW": -5.89, "spread": "0.88 eV (13%)"}, "vibrations": "calculated", "desorption": {"log10_prefactor_per_second_at_400_C": 18.9, "log10_rate_constant_per_second": {"r²SCAN+rVV10": [-43.1, -29.3, -20.5], "rev-vdW-DF2": [-34.6, -22.7, -15.1], "optB88-vdW": [-36.6, -24.2, -16.4], "spread": [8.5, 6.6, 5.4]}}}, "fastest_reaction_by_r²SCAN+rVV10_at_400_C": {"equation": "MoCl₅ → MoCl₄* + Cl*", "doubts": ["Some of these results are doubtful; see the notes after them."], "sort": "scission of its Mo–Cl bond", "lengths_at_its_top_Å": {"Mo–Cl, parting": 3.46}, "bader_charge_of_the_gas's_atoms_at_its_end_e": -1.78, "barrier_eV": {"r²SCAN+rVV10": 0.94, "rev-vdW-DF2": 0.86, "optB88-vdW": 0.83, "spread": "0.11 eV (12%)"}, "top_eV": {"r²SCAN+rVV10": -5.63, "rev-vdW-DF2": -4.83, "optB88-vdW": -5.07, "spread": "0.80 eV (14%)"}, "reaction_energy_eV": {"r²SCAN+rVV10": -6.79, "rev-vdW-DF2": -5.97, "optB88-vdW": -6.19, "spread": "0.82 eV (12%)"}, "vibrations": "calculated", "log10_prefactor_per_second_at_400_C": 12.8, "notes_on_the_results": {"doubts": ["By r²SCAN+rVV10 at 400 °C its product mostly falls back, so its rate rests on the assumed further step, and would be higher if that is quicker."]}}, "log10_rate_of_the_fastest_reaction_per_site_per_second": {"r²SCAN+rVV10": [2.2, 1.7, 1.4], "rev-vdW-DF2": [2.8, 2.2, 1.8], "optB88-vdW": [2.9, 2.3, 1.9], "spread": [0.7, 0.6, 0.5]}}, "SiO₂": {"cell": "1.45 nm², 101 atoms before the gas, 1×1 k-points and 540 eV", "whole_molecule": {"shortest_distances_Å": {"its Mo to the face's O": 2.28, "its Cl to the face's H": 2.11}, "bader_charge_of_the_bound_molecule_e": -0.04, "binding_energy_eV": {"r²SCAN+rVV10": -1.08, "rev-vdW-DF2": -0.9, "optB88-vdW": -1.18, "HSE06-D3(BJ)": -1.15, "spread": "0.28 eV (26%)"}, "vibrations": "calculated", "desorption": {"log10_prefactor_per_second_at_400_C": 17.6, "log10_rate_constant_per_second": {"r²SCAN+rVV10": [8.3, 10.4, 11.7], "rev-vdW-DF2": [10.0, 11.7, 12.8], "optB88-vdW": [7.4, 9.7, 11.1], "HSE06-D3(BJ)": [7.6, 9.9, 11.3], "spread": [2.6, 2.0, 1.7]}}}, "fastest_reaction_by_r²SCAN+rVV10_at_400_C": {"equation": "O–H* + MoCl₅ → O–MoCl₄* + HCl", "doubts": ["Some of these results are doubtful; see the notes after them."], "sort": "exchange of its Cl with the face's O–H", "lengths_at_its_top_Å": {"O–H, parting": 1.83, "H–Cl, forming": 1.31, "Mo–O, forming": 1.96}, "barrier_eV": {"r²SCAN+rVV10": 0.66, "rev-vdW-DF2": 0.6, "optB88-vdW": 0.56, "HSE06-D3(BJ)": 0.64, "spread": "0.10 eV (15%)"}, "top_eV": {"r²SCAN+rVV10": -0.41, "rev-vdW-DF2": -0.31, "optB88-vdW": -0.62, "HSE06-D3(BJ)": -0.51, "spread": "0.31 eV (76%)"}, "reaction_energy_with_the_by_product_in_the_gas_eV": {"r²SCAN+rVV10": -0.2, "rev-vdW-DF2": -0.15, "optB88-vdW": -0.4, "HSE06-D3(BJ)": -0.35, "spread": "0.25 eV (125%)"}, "the_same_with_the_product_settled_to_a_lower_form_which_the_rates_do_not_use_eV": {"r²SCAN+rVV10": -0.67, "rev-vdW-DF2": -0.5, "optB88-vdW": -0.65, "HSE06-D3(BJ)": -0.72, "spread": "0.22 eV (33%)"}, "desorption_barrier_of_the_by_product_eV": {"r²SCAN+rVV10": 0.34, "rev-vdW-DF2": 0.31, "optB88-vdW": 0.4, "HSE06-D3(BJ)": 0.37, "spread": "0.09 eV (26%)"}, "vibrations": "calculated", "log10_prefactor_per_second_at_400_C": 13.3, "notes_on_the_results": {"doubts": ["Another proposed path, which might be lower, came to nothing in DFT."]}}, "log10_rate_of_the_fastest_reaction_per_site_per_second": {"r²SCAN+rVV10": [3.1, 2.3, 1.8], "rev-vdW-DF2": [2.2, 1.6, 1.2], "optB88-vdW": [4.1, 3.7, 3.1], "HSE06-D3(BJ)": [3.8, 3.0, 2.4], "spread": [1.9, 2.1, 1.9]}, "other_reactions": [{"equation": "MoCl₅ → MoCl₄* + Cl*", "no_result": "DFT followed it, but its top, its product or its rate was unsound, so its values are left out. As calculated it wasn't clearly faster than those that are given, though it might be."}]}}, "inhibitor_on_the_clean_surfaces": {"TiN(100)": {"cell": "1.16 nm², 104 atoms before the gas, 3×3 k-points and 510 eV", "whole_molecule": {"shortest_distances_Å": {"its C to the face's Ti": 2.04}, "its_most_stretched_bond": "C–C, by 9%", "bader_charge_of_the_bound_molecule_e": -0.81, "binding_energy_eV": {"r²SCAN+rVV10": -1.14, "rev-vdW-DF2": -0.75, "optB88-vdW": -0.95, "spread": "0.39 eV (34%)"}, "vibrations": "calculated", "desorption": {"log10_prefactor_per_second_at_400_C": 17.6, "log10_rate_constant_per_second": {"r²SCAN+rVV10": [7.4, 9.7, 11.1], "rev-vdW-DF2": [11.1, 12.6, "at once"], "optB88-vdW": [9.1, 11.1, 12.2], "spread": [3.7, 2.9, null]}}}, "fastest_reaction_by_r²SCAN+rVV10_at_400_C": {"equation": "hexyne → C₆H₉* + H*, by C–H scission, on the face's metal atoms", "doubts": ["Some of these results are doubtful; see the notes after them."], "sort": "scission of one of its C–H bonds on the face's metal atoms", "lengths_at_its_top_Å": {"C–H, parting": 1.64}, "bader_charge_of_the_gas's_atoms_at_its_end_e": -1.1, "barrier_eV": {"r²SCAN+rVV10": 1.34, "rev-vdW-DF2": 1.21, "optB88-vdW": 1.23, "spread": "0.13 eV (10%)"}, "top_eV": {"r²SCAN+rVV10": 0.21, "rev-vdW-DF2": 0.46, "optB88-vdW": 0.28, "spread": "0.25 eV (119%)"}, "reaction_energy_eV": {"r²SCAN+rVV10": -0.83, "rev-vdW-DF2": -0.46, "optB88-vdW": -0.69, "spread": "0.37 eV (45%)"}, "vibrations": "calculated", "log10_prefactor_per_second_at_400_C": 13.7, "notes_on_the_results": {"doubts": ["By r²SCAN+rVV10 at 400 °C its H could return within a second, so its rate holds only if that H is carried off.", "Its reaction energy is that of a lower form of the product, to which no way was calculated."]}}, "log10_rate_of_the_fastest_reaction_per_site_per_second": {"r²SCAN+rVV10": [0.0, 0.3, 0.5], "rev-vdW-DF2": [-2.4, -1.6, -1.1], "optB88-vdW": [-0.6, -0.3, 0.0], "spread": [2.4, 1.9, 1.6]}, "other_reactions": [{"equation": "hexyne → C₆H₁₀*, with new covalent bonds", "r²SCAN+rVV10": {"top_eV": -0.08, "reaction_energy_eV": -0.85}, "notes_on_the_results": {"doubts": ["At 400 °C its product mostly falls back."]}}, {"equation": "hexyne → C₆H₉* + H*, by C–H scission, with the H going to the face's N", "r²SCAN+rVV10": {"top_eV": 0.12, "reaction_energy_eV": -0.33}, "notes_on_the_results": {"doubts": ["At 400 °C its product mostly falls back."]}}]}}, "inhibitor_layers": {"TiN(100)": {"form": "a layer of C₆H₉ from hexyne, held by C–Ti bonds (hexyne → C₆H₉* + ½ H₂)", "doubts": ["Some of these results are doubtful; see the notes after them."], "molecules_in_the_cell": 5, "molecules_per_nm2": 2.8, "height_Å": 5.1, "bonds_to_the_face": {"C–Ti": {"for_each_molecule": 2.0, "mean_Å": 2.38}}, "share_of_the_face_hidden_from_above": 0.89, "widest_opening_from_above_Å": 1.5, "widest_opening_with_one_missing_Å": 4.6, "energy_of_adding_the_first_eV": {"r²SCAN+rVV10": -0.92, "rev-vdW-DF2": -0.7, "optB88-vdW": -0.86, "spread": "0.22 eV (24%)"}, "notes_on_the_results": {"doubts": ["The program warned of the cell with 1 molecule (density in vacuum).", "The program warned of the cell with 2 molecules (density in vacuum).", "The program warned of the cell with 3 molecules (density in vacuum).", "The program warned of the cell with 4 molecules (density in vacuum).", "The program warned of the cell with 5 molecules (density in vacuum).", "The program warned of the cell with 6 molecules (density in vacuum).", "The program warned of the layer with a hole (density in vacuum)."]}}, "SiO₂": {"form": "a layer of C₆H₁₁ from hexyne, held by C–O bonds, in place of some of the face's H (hexyne + H* → C₆H₁₁*)", "doubts": ["Some of these results are doubtful; see the notes after them."], "molecules_in_the_cell": 5, "molecules_per_nm2": 3.4, "height_Å": 4.4, "bonds_to_the_face": {"C–O": {"for_each_molecule": 1.0, "mean_Å": 1.39}}, "share_of_the_face_hidden_from_above": 0.94, "widest_opening_from_above_Å": 1.2, "widest_opening_with_one_missing_Å": 4.1, "face's_protons_left_in_the_cell": {"O–H": 1}, "energy_of_adding_the_first_eV": {"r²SCAN+rVV10": -1.68, "rev-vdW-DF2": -1.61, "optB88-vdW": -1.79, "HSE06-D3(BJ)": -1.78, "ωB97M-V": -1.64, "spread": "0.18 eV (11%)"}, "notes_on_the_results": {"doubts": ["By r²SCAN+rVV10 this form wouldn't be taken up in 100 s at 100 Pa and then stay for a second, between 100 and 300 °C, so the layer may not form.", "The layer with a hole lies 0.3 eV above the best packing of as many molecules, and one of its face's atoms is 1.6 Å from its place on the clean face. So the hole may be more reactive than a site that was never filled."]}}}, "precursor_on_a_full_layer": {"TiN(100)": {"cell": "1.78 nm², with 235 atoms in the slab and its layer, 2×2 k-points and a cutoff of 510 eV", "whole_molecule": {"shortest_distances_Å": {"its Mo to an inhibitor's C": 2.68, "its Cl to the face's Ti": 2.46}, "height_of_its_Mo_above_the_undisturbed_layer's_highest_heavy_atom_Å": -0.6, "bader_charge_of_the_bound_molecule_e": -1.39, "binding_energy_eV": {"r²SCAN+rVV10": -2.99, "rev-vdW-DF2": -1.98, "optB88-vdW": -2.3, "spread": "1.01 eV (34%)"}, "vibrations": "estimated", "desorption": {"log10_prefactor_per_second_at_400_C": 19.3, "log10_rate_constant_per_second": {"r²SCAN+rVV10": [-8.7, -2.4, 1.5], "rev-vdW-DF2": [1.0, 5.1, 7.7], "optB88-vdW": [-2.1, 2.7, 5.7], "spread": [9.7, 7.5, 6.2]}}}, "reactions": "No attack on the inhibitor was searched, since none of the usual sorts suits it and this precursor. The products of scission of its Mo–Cl bond didn't keep their bonds as DFT relaxed them."}, "SiO₂": "It wasn't calculated, since this layer isn't shown to stay at any of these temperatures, by any of the methods."}, "precursor_on_a_layer_with_one_molecule_missing": {"TiN(100)": {"cell": "1.78 nm², with 220 atoms in the slab and its layer, 2×2 k-points and a cutoff of 510 eV", "whole_molecule": {"shortest_distances_Å": {"its Cl to the face's Ti": 2.38}, "height_of_its_Mo_above_the_undisturbed_layer's_highest_heavy_atom_Å": -2.4, "bader_charge_of_the_bound_molecule_e": -1.52, "binding_energy_eV": {"r²SCAN+rVV10": -5.36, "rev-vdW-DF2": -4.52, "optB88-vdW": -4.77, "spread": "0.84 eV (16%)"}, "vibrations": "estimated", "desorption": {"log10_prefactor_per_second_at_400_C": 19.3, "log10_rate_constant_per_second": {"r²SCAN+rVV10": [-31.6, -20.2, -13.0], "rev-vdW-DF2": [-23.5, -13.9, -7.9], "optB88-vdW": [-25.9, -15.8, -9.4], "spread": [8.1, 6.3, 5.1]}}}, "reactions": "No further reaction was searched, since in the learned potential the precursor reacts freely with the face itself. The products of scission of its Mo–Cl bond didn't keep their bonds as DFT relaxed them."}, "SiO₂": "It wasn't calculated, since this layer isn't shown to stay at any of these temperatures, by any of the methods."}, "comparison": {"about": "These are calculated steps on ideal slabs, and no forecast of whether or where a film grows, even where the methods agree. A rule that we built on such steps called 22 of 50 published cases of selective deposition rightly (44%), where always saying “no selectivity” gets 25. What follows comes from the same states as the rates above. The precursor's uptake is how often an empty site gains it for at least a second. Where the bound molecule stays that long, every collision is assumed to count, less any that a calculated saddle before that state turns back. Otherwise it's the collisions times the chance of its likeliest reaction that leaves its central atom there. It has a range where a product can fall back or carry that atom off, or where the whole molecule, if it ignored its neighbours, would fill most sites but leaves within a second, as the further step that uses that state up takes a second or no time. Where r²SCAN+rVV10 has a by-product leave within that second, its calculated exit is the further step, and gives no range. By our own criterion the inhibitor stays where a lone molecule takes the layer's form within 100 s at 100 Pa, and then can't return to the gas within a second. A form that loses an H to a metal, or an acidic one to a bare metallic nitride's N or a metal's adsorbed O (whose hop to the metal is assumed), stays instead unless it's over 0.2 eV uphill in free energy, with that H adsorbed or gone as H₂ at 0.1 Pa, and always where we lack the H's energy. The layer is then taken to be complete, unless heat removes one of its molecules, or takes one over the top of a scission on a metal (other than a β hydrogen's), within a second, which may only thin it, and the precursor then has no rate. Nor has it where a form that wouldn't last crosses such a top, or loses one of two fragments other than H, sooner than it returns to the gas. Otherwise, where no form stays the surface is taken to be clean, though a few molecules may still break there, and where only another form does, whose layer wasn't calculated, the precursor has no rate. A layer is full by our own cut-off on what a further molecule gains, and a missing molecule's site is as it was before the inhibitor came. Further bonds, cross-links and reactions of a molecule's leftover ligands are left out, and only a few sorts of loss were searched. A form that has given off a by-product is assumed not to return, though on a hydroxylated oxide it might, by taking a neighbouring OH's proton.", "the_inhibitor's_fate": {"TiN(100)": {"note": "These leave out its decomposition, which has no calculated rate.", "r²SCAN+rVV10": ["stays unless it decomposes", "stays but may not fill its layer", "stays but may not fill its layer"], "rev-vdW-DF2": ["reacts too slowly to stay", "stays but may not fill its layer", "stays only if its by-product can't return"], "optB88-vdW": ["stays unless it decomposes", "stays unless it decomposes", "stays but may not fill its layer"]}, "SiO₂": {"r²SCAN+rVV10": ["reacts too slowly to stay", "reacts too slowly to stay", "doesn't stay"], "rev-vdW-DF2": ["reacts too slowly to stay", "reacts too slowly to stay", "doesn't stay"], "optB88-vdW": ["reacts too slowly to stay", "reacts too slowly to stay", "doesn't stay"], "HSE06-D3(BJ)": ["reacts too slowly to stay", "reacts too slowly to stay", "reacts too slowly to stay"], "ωB97M-V": ["reacts too slowly to stay", "reacts too slowly to stay", "reacts too slowly to stay"]}}, "log10_of_the_precursor's_uptake_on_TiN(100)_over_that_on_SiO₂": {"without the inhibitor": {"r²SCAN+rVV10": [1.0, 1.8, 2.2], "rev-vdW-DF2": [2.0, 2.5, 2.8], "optB88-vdW": [0.0, 0.4, 1.0], "spread": [2.0, 2.1, 1.8]}}, "at_400_C": {"the inhibitor": "By r²SCAN+rVV10, on TiN(100) the inhibitor stays but may not fill its layer, and on SiO₂ it reacts too slowly to stay. On TiN(100) the layer's form lasts only if the H that it loses is carried off. On TiN(100) the full layer's free energy is about 0.2 eV a cell above that of 4 of its 5 molecules, with its by-product at 0.1 Pa, so it may not fill. On TiN(100) no rate is given for the layer's loss by heat or H₂. On SiO₂ the inhibitor would react in about 10^4.9 s, so a longer dose or a slightly lower barrier would leave some of it.", "without the inhibitor": "By r²SCAN+rVV10, on TiN(100) the precursor binds by 6.6 eV and stays, and is assumed to be taken up at every collision, which is an upper limit, as any barrier on its way in is left out. On SiO₂ the precursor is taken up by reacting (O–H* + MoCl₅ → O–MoCl₄* + HCl), at about 10^2 s⁻¹. On SiO₂ that reaction may have an easier way than the one that is given, so the rate may be too low. Its calculated uptake is at least tenfold faster on TiN(100) by r²SCAN+rVV10 and rev-vdW-DF2, but within tenfold on the two by optB88-vdW. It's over 1 s⁻¹ on both by all 3 methods."}}, "run_times": {"about": "Measured hours of all the calculations that this pair draws on, most of which other records share. A card is a GPU.", "programs": ["dft", "dft", "PET-MAD-S 1.6.0", "simple-dftd3 1.7"], "r²SCAN+rVV10": {"core_hours": 1203.93}, "rev-vdW-DF2": {"core_hours": 86.92}, "optB88-vdW": {"core_hours": 81.46}, "HSE06-D3(BJ)": {"core_hours": 1.56, "card_hours": 0.15}, "ωB97M-V": {"core_hours": 0.7, "card_hours": 0.16}, "searches, and other runs": {"core_hours": 376.02, "card_hours": 0.16}}}